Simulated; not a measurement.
{"material": "amorphous SiO₂/largely crystalline HfO₂ with an oxide layer of 50% Dy and 50% Gd", "family": "dipole layers between amorphous silica and largely crystalline hafnia", "design": {"dopant": "Dy", "codopant": "Gd", "share": 50}, "added_cations_1e14_per_cm2": {"Dy": 3.63, "Gd": 3.63}, "method": "Learned potentials made this structure. NEP89 quenched the two films, and PET-MAD relaxed them, and then, with every mass set to 25 u, melted the middle of the stack at 5000 K, held it at 3200 K for 4.5 ps, cooled it to 1400 K in 9 ps and then to 100 K, and relaxed it. r²SCAN in VASP at 420 eV (PAW, Γ point, dipole correction) then relaxed it for up to 12 steps, towards 0.12 eV/Å. Atoms tagged 0 stayed where the potentials put them, and those tagged 2 moved as one body. A threshold shift is the vacuum step of a blank, which is the same stack with a layer of HfO₂, less this stack's. The learned potential is poor for open 4f shells, so it melted Y in place of Dy, and only the DFT relaxation tells the two apart. There Dy is trivalent, with its 4f electrons held in the core, so their levels are left out of the gap. The learned potential is poor for open 4f shells, so it melted Y in place of Gd, and only the DFT relaxation tells the two apart. There Gd is trivalent, with its 4f electrons held in the core, so their levels are left out of the gap. Our DFT code has no PAW file of Eu, Gd or Yb with 4f in the core, so VASP calculated these cells. The undoped ones are our DFT code's.", "check_against_measurements": "This method missed its check: for six elements, differences between mean shifts were 0.32 V off, where 0.25 was allowed and predicting no change gives 0.44. That supports a large change's direction, and not its size. The other quantities are unchecked. Measured with Dy alone, in other stacks: about −0.25 V from a 1 nm cap, of which an unknown share reached the interface (Van Elshocht et al., Journal of Vacuum Science and Technology B 27, 209, 2009). Measured with Gd alone, in other stacks: about −0.35 V from a cap of unknown dose, though +0.11 V without the gate's silicon overlayer (Caraveo-Frescas et al., Applied Physics Letters, 2012).", "limits": "There is no silicon channel, gate metal or fixed charge, and the layer was put at the interface by hand. The potentials have no explicit long-range electrostatics. PET-MAD's energies favour large dipoles more than r²SCAN's do, so it probably exaggerates differences between layers. The slab's free faces can set its gap. The melt's height is fixed by an assumed volume for each oxide, which the added thickness mostly repeats.", "note": "This is one small glass. Its step scatters from glass to glass by 0.6 to 1.2 V, depending on the layer, so only the mean of many is a prediction. A state's shares are of its weight inside VASP's PAW spheres, and another division would give other shares.", "caution": "Some of these results are doubtful; see the notes after them.", "zero_of_the_shifts": "The blank only adds HfO₂ to HfO₂, which should shift nothing, yet its vacuum step lies 0.26 ± 0.05 V from that of the stack with no layer, for an unknown cause. So the zero of these shifts is unsure by about that much, and those from the blank were mostly more negative than the measured ones.", "threshold_shift_of_all_cells_V": {"mean": -0.397, "standard_error": 0.07, "cells": 128, "mean_from_the_stack_with_no_layer": -0.133}, "r2SCAN": {"vacuum_step_hafnia_less_silica_eV": -2.002, "slab_gap_eV": 3.965, "highest_filled_state_shares": {"O": 0.94, "Si": 0.01, "Hf": 0.0, "Gd": 0.03, "Dy": 0.02}, "lowest_empty_state_shares": {"O": 0.14, "Si": 0.0, "Hf": 0.86, "Gd": 0.0, "Dy": 0.0}, "threshold_shift_V": 0.178, "largest_force_left_eV_per_angstrom": 0.329, "dopants": {"Dy": {"effective_coordination_number": 5.67, "oxygen_bond_angstrom": 2.287, "share_of_its_oxygens_on_Si": 0.52, "share_of_its_oxygens_on_Hf": 0.52}, "Gd": {"effective_coordination_number": 4.77, "oxygen_bond_angstrom": 2.264, "share_of_its_oxygens_on_Si": 0.44, "share_of_its_oxygens_on_Hf": 0.5}}, "Si_O_Si_bridges": 41, "oxygens_on_one_Si": 14, "O_O_bonds": 0}, "structure_from_the_learned_potentials": {"cell_angstrom": [10.5, 10.5, 29.0], "elements": "O Si O O O O O O Si Si O O O Si O O O Si O O Si O O O Si Si O Si Si Si Si O O O O O O Si Si O Si O Si O O O O O Si Si O O O Si O O O Si O O Si O Si O O Si Si O O O O O Hf O O O Hf O O O O O O O O O Hf O Hf O O O O O O O Hf O O O O O Hf O Hf O O O Hf O Hf Hf Hf O O O Hf O Hf Hf O O O Hf Hf O Hf O Hf O O Hf O O O Hf O Hf Hf Hf O Hf O O O O Gd Dy Gd O O O O O O Gd Dy O O O O Dy Gd Dy", "tags": "11000011000111110101000110110001100010001001010111000100100101010110100021211122221122221212212211122111121222221212111121122122212211111212211111111111111111111111", "positions_angstrom": [[4.681, 8.786, 16.68], [0.847, 1.043, 9.213], [7.84, 9.416, 5.58], [8.157, 5.403, 7.37], [1.144, 0.239, 5.827], [3.814, 4.537, 5.568], [7.042, 9.049, 10.258], [6.427, 0.961, 9.719], [5.002, 1.686, 6.103], [2.759, 5.348, 6.53], [5.724, 2.92, 5.357], [3.608, 0.39, 11.93], [4.448, 9.647, 9.81], [3.131, 9.841, 10.762], [10.031, 9.217, 14.832], [6.935, 4.488, 11.535], [7.448, 3.324, 8.878], [8.564, 4.445, 11.472], [1.737, 1.59, 7.949], [9.148, 5.373, 12.657], [8.158, 5.497, 5.742], [0.932, 2.723, 5.629], [3.029, 6.828, 5.949], [9.111, 4.798, 9.932], [8.425, 9.329, 11.064], [9.995, 9.21, 8.633], [9.712, 8.71, 10.167], [9.78, 1.534, 11.65], [6.322, 9.556, 6.146], [4.019, 7.942, 6.564], [8.679, 4.283, 8.42], [5.355, 5.774, 9.884], [4.579, 7.19, 14.463], [1.177, 5.092, 6.429], [6.14, 9.698, 7.764], [0.122, 8.522, 5.584], [9.03, 2.939, 12.019], [4.744, 5.787, 8.426], [5.435, 4.437, 5.811], [9.903, 0.354, 8.682], [5.407, 4.536, 10.968], [5.652, 0.36, 5.486], [0.051, 3.935, 6.207], [4.649, 0.504, 14.385], [9.838, 3.474, 7.602], [5.14, 3.21, 10.03], [8.956, 8.503, 7.62], [1.889, 0.049, 9.958], [2.612, 3.187, 14.88], [6.12, 2.385, 9.034], [4.578, 7.365, 8.001], [5.369, 8.294, 5.733], [9.338, 4.465, 5.253], [4.928, 7.327, 16.027], [8.583, 6.984, 5.342], [2.973, 9.179, 6.474], [0.276, 1.989, 10.405], [1.333, 9.26, 6.431], [5.412, 1.902, 7.648], [2.497, 1.947, 13.829], [9.041, 8.372, 5.998], [2.488, 8.524, 11.423], [1.845, 1.586, 6.33], [9.3, 6.544, 15.639], [5.596, 4.886, 7.374], [3.307, 0.515, 13.508], [5.984, 9.94, 9.374], [3.397, 1.702, 5.92], [8.608, 8.616, 12.499], [3.217, 5.222, 8.113], [0.969, 8.95, 7.988], [6.674, 5.241, 5.113], [6.494, 7.761, 23.461], [1.449, 6.018, 20.176], [10.45, 6.022, 23.834], [1.305, 6.921, 17.88], [8.083, 9.303, 18.239], [6.603, 2.402, 19.777], [2.392, 9.519, 23.882], [5.197, 9.51, 23.831], [2.711, 4.263, 22.058], [10.491, 4.274, 21.871], [4.109, 9.667, 20.276], [1.604, 1.113, 18.891], [2.393, 6.013, 23.875], [7.967, 0.764, 22.07], [6.493, 0.762, 23.458], [7.639, 9.515, 23.887], [0.011, 4.415, 19.764], [10.498, 0.765, 21.874], [6.517, 6.72, 16.104], [10.443, 2.526, 23.825], [2.716, 0.764, 22.066], [9.317, 6.036, 20.205], [5.248, 7.755, 21.873], [7.969, 7.768, 22.077], [2.693, 9.668, 18.335], [9.356, 4.392, 18.067], [1.666, 4.062, 18.623], [5.24, 4.26, 21.865], [2.387, 2.518, 23.876], [6.54, 2.206, 16.757], [5.326, 0.896, 19.819], [9.184, 9.438, 20.16], [2.842, 2.502, 18.23], [10.499, 7.78, 21.882], [3.536, 7.844, 18.774], [7.963, 4.27, 22.064], [3.831, 6.012, 22.348], [7.634, 2.515, 23.876], [9.081, 6.018, 22.361], [1.243, 4.267, 23.454], [2.885, 5.884, 18.574], [5.246, 0.757, 21.87], [4.006, 4.0, 14.868], [5.196, 6.006, 23.826], [5.282, 7.962, 19.727], [9.749, 2.533, 20.195], [0.201, 7.557, 19.659], [8.114, 6.064, 17.451], [5.192, 2.513, 23.823], [7.467, 9.532, 16.319], [4.059, 6.161, 16.817], [1.249, 7.768, 23.464], [1.244, 0.767, 23.459], [4.451, 5.956, 20.108], [3.832, 9.514, 22.353], [7.639, 6.011, 23.885], [9.076, 2.519, 22.351], [6.702, 4.851, 18.347], [10.449, 9.526, 23.845], [3.827, 2.514, 22.347], [3.966, 2.515, 20.186], [7.871, 4.383, 16.0], [6.946, 7.479, 18.68], [8.449, 2.7, 17.161], [9.052, 0.739, 18.142], [6.489, 4.262, 23.453], [10.361, 0.618, 19.729], [9.085, 9.518, 22.365], [2.717, 7.766, 22.069], [5.53, 4.079, 19.735], [4.144, 0.767, 18.058], [9.395, 7.765, 17.976], [1.349, 7.105, 13.935], [2.158, 9.954, 13.963], [8.149, 8.181, 14.623], [5.561, 0.244, 16.228], [9.708, 4.555, 14.555], [8.68, 0.425, 11.175], [2.354, 2.394, 16.298], [1.476, 4.292, 14.521], [4.245, 4.009, 18.133], [1.6, 9.714, 16.738], [4.3, 4.817, 12.066], [0.749, 7.768, 15.929], [5.635, 4.357, 16.313], [1.194, 9.32, 19.65], [6.403, 9.843, 19.201], [0.027, 0.824, 12.892], [9.676, 2.387, 15.679], [0.594, 0.668, 15.069], [3.175, 5.857, 13.552], [0.732, 8.778, 12.686]]}, "structure_after_r2SCAN": {"cell_angstrom": [10.5, 10.5, 29.0], "elements": "O Si O O O O O O Si Si O O O Si O O O Si O O Si O O O Si Si O Si Si Si Si O O O O O O Si Si O Si O Si O O O O O Si Si O O O Si O O O Si O O Si O Si O O Si Si O O O O O Hf O O O Hf O O O O O O O O O Hf O Hf O O O O O O O Hf O O O O O Hf O Hf O O O Hf O Hf Hf Hf O O O Hf O Hf Hf O O O Hf Hf O Hf O Hf O O Hf O O O Hf O Hf Hf Hf O Hf O O O O Gd Dy Gd O O O O O O Gd Dy O O O O Dy Gd Dy", "tags": "11000011000111110101000110110001100010001001010111000100100101010110100021211122221122221212212211122111121222221212111121122122212211111212211111111111111111111111", "positions_angstrom": [[4.986, 9.103, 16.721], [0.851, 1.042, 9.202], [7.84, 9.416, 5.58], [8.157, 5.403, 7.37], [1.144, 0.239, 5.827], [3.814, 4.537, 5.568], [7.043, 9.141, 10.254], [6.358, 0.994, 9.74], [5.002, 1.686, 6.103], [2.759, 5.348, 6.53], [5.724, 2.92, 5.357], [3.75, 0.459, 11.729], [4.413, 9.615, 9.677], [3.182, 9.824, 10.712], [10.206, 9.599, 14.692], [6.928, 4.539, 11.541], [7.448, 3.324, 8.878], [8.553, 4.571, 11.421], [1.737, 1.59, 7.949], [9.164, 5.589, 12.503], [8.158, 5.497, 5.742], [0.932, 2.723, 5.629], [3.029, 6.828, 5.949], [9.095, 4.879, 9.885], [8.431, 9.492, 11.006], [9.995, 9.21, 8.633], [9.718, 8.78, 10.178], [9.813, 1.707, 11.56], [6.322, 9.556, 6.146], [4.019, 7.942, 6.564], [8.679, 4.283, 8.42], [5.426, 5.825, 9.848], [4.501, 7.717, 14.369], [1.177, 5.092, 6.429], [6.14, 9.698, 7.764], [0.122, 8.522, 5.584], [9.08, 3.094, 11.948], [4.744, 5.787, 8.426], [5.435, 4.437, 5.811], [9.903, 0.354, 8.682], [5.416, 4.603, 10.945], [5.652, 0.36, 5.486], [0.051, 3.935, 6.207], [4.829, 0.659, 14.153], [9.838, 3.474, 7.602], [5.132, 3.273, 10.018], [8.956, 8.503, 7.62], [1.786, -0.032, 10.056], [2.934, 3.528, 14.489], [6.098, 2.419, 9.031], [4.578, 7.365, 8.001], [5.369, 8.294, 5.733], [9.338, 4.465, 5.253], [5.106, 7.7, 15.858], [8.583, 6.984, 5.342], [2.973, 9.179, 6.474], [0.309, 2.097, 10.302], [1.333, 9.26, 6.431], [5.412, 1.902, 7.648], [2.779, 2.226, 13.502], [9.041, 8.372, 5.998], [2.683, 8.486, 11.5], [1.845, 1.586, 6.33], [9.513, 6.886, 15.491], [5.596, 4.886, 7.374], [3.476, 0.728, 13.297], [5.96, 9.978, 9.344], [3.397, 1.702, 5.92], [8.668, 8.844, 12.445], [3.217, 5.222, 8.113], [0.969, 8.95, 7.988], [6.674, 5.241, 5.113], [6.811, 8.097, 23.078], [1.745, 6.33, 19.911], [10.767, 6.358, 23.451], [1.475, 7.03, 17.584], [8.381, 9.665, 17.987], [6.927, 2.732, 19.386], [2.709, 9.854, 23.498], [5.514, 9.846, 23.447], [3.028, 4.599, 21.674], [10.808, 4.61, 21.488], [4.394, 10.023, 19.879], [1.98, 1.451, 18.617], [2.71, 6.348, 23.492], [8.284, 1.1, 21.687], [6.81, 1.097, 23.074], [7.956, 9.85, 23.504], [0.325, 4.737, 19.414], [10.814, 1.101, 21.491], [6.686, 7.097, 15.77], [10.76, 2.861, 23.442], [3.033, 1.099, 21.683], [9.611, 6.375, 19.82], [5.564, 8.091, 21.489], [8.286, 8.104, 21.693], [3.03, 10.03, 18.073], [9.653, 4.72, 17.76], [1.984, 4.334, 18.356], [5.557, 4.596, 21.481], [2.704, 2.853, 23.493], [6.836, 2.545, 16.404], [5.651, 1.245, 19.469], [9.478, 9.829, 19.838], [3.142, 2.82, 17.801], [10.816, 8.115, 21.498], [3.607, 8.132, 18.593], [8.28, 4.605, 21.681], [4.148, 6.348, 21.964], [7.951, 2.85, 23.493], [9.398, 6.354, 21.977], [1.56, 4.602, 23.071], [3.132, 6.151, 18.308], [5.563, 1.092, 21.486], [4.378, 4.192, 14.651], [5.513, 6.342, 23.443], [5.506, 8.298, 19.28], [10.055, 2.868, 19.84], [0.528, 7.869, 19.327], [8.43, 6.378, 17.249], [5.509, 2.849, 23.44], [7.682, 9.922, 16.128], [4.344, 6.497, 16.666], [1.566, 8.104, 23.081], [1.56, 1.103, 23.076], [4.765, 6.274, 19.747], [4.149, 9.849, 21.97], [7.956, 6.347, 23.502], [9.393, 2.854, 21.968], [6.994, 5.188, 18.053], [10.766, 9.862, 23.462], [4.144, 2.85, 21.963], [4.304, 2.835, 19.846], [8.155, 4.756, 15.753], [7.245, 7.813, 18.355], [8.699, 3.066, 16.84], [9.409, 1.064, 17.779], [6.806, 4.598, 23.069], [10.698, 0.96, 19.365], [9.402, 9.854, 21.982], [3.034, 8.102, 21.686], [5.817, 4.39, 19.386], [4.472, 1.148, 17.71], [9.705, 8.168, 17.689], [1.19, 7.367, 13.667], [2.272, 10.228, 13.765], [8.288, 8.478, 14.536], [5.838, 0.622, 15.956], [10.074, 4.987, 14.334], [8.712, 0.586, 11.091], [2.508, 2.759, 15.929], [1.866, 4.687, 14.082], [4.549, 4.284, 17.796], [1.915, 10.071, 16.497], [4.262, 4.97, 11.962], [0.984, 8.141, 15.726], [5.922, 4.73, 15.99], [1.441, 9.658, 19.283], [6.716, 10.155, 18.966], [0.119, 1.017, 12.767], [9.956, 2.788, 15.393], [0.805, 1.02, 14.92], [3.196, 6.563, 13.021], [0.715, 9.16, 12.526]]}, "notes_on_the_results": {"known_limit": "Where our DFT code holds a lanthanide's 4f shell in the core, it uses pslibrary's PAW files with an added f projector. That projector was set by agreement with VASP, so a repeat in VASP isn't wholly independent. "}, "run_times": ["melt and quench of 2 cells with the learned potential PET-MAD, 64 runs (164 atoms): 2,118 to 5,476 s each on 4 vCPUs (AMD EPYC, Intel Xeon).", "r²SCAN relaxation in VASP, 128 runs (164 atoms): 1,031 to 5,583 s each on 16 vCPUs (AMD EPYC, Intel Xeon).", "HSE06 single point in VASP, 4 runs (164 atoms): 1,487 to 2,239 s each on 16 vCPUs (AMD EPYC)."]}